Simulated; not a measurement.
{"formula": "Na3Sb", "space_group": "Fm-3m", "property": "large polarons", "method": {"name": "r²SCAN+rVV10, by Fröhlich's model and Feynman's solution of it, from the band masses, the Born charges and the vibrations at Γ, with the response to a field in r²SCAN", "program": "dft", "known_error": "In our tests on six simple semiconductors and halides, the electrons' coupling lay within 20% of the value that follows from measurements in five (listed by Devreese, arXiv:cond-mat/0004497) and was half of it in CuCl (whose measured phonon we took from memory), and holes, edges of d or f bands and compounds of Pb, Bi or Po weren't tested."}, "notes": ["Spin–orbit coupling is left out. Where an edge is made of the levels of Sb, other than s levels, it can change that carrier's mass severalfold, and the other values change with the mass.", "Masses are in electron masses, at the polar phonons' energy from each band edge, and α is the Fröhlich coupling. The model leaves out short-range forces, which can trap a carrier whatever its α.", "The remaining notes are on the crystal's structure and ground state.", "Without spin–orbit coupling, a narrow gap in r²SCAN+rVV10 of a compound of Sb, Te, Hg or Tl can be too wide as well as too narrow.", "With spin–orbit coupling a gap in r²SCAN+rVV10 is usually too narrow, so it needn't be nearer the real one than the gap without."], "caution": "Some of these results are doubtful; see the notes after them.", "structure": {"cell": {"a": 7.427}, "sites": [["Na", "4a", 0, 0, 0], ["Na", "8c", 0.25, 0.25, 0.25], ["Sb", "4b", 0.5, 0.5, 0.5]], "relaxed_in": "r²SCAN+rVV10", "starting_structure": "a calculated one from the Materials Cloud three-dimensional crystals database, as copied in the data set Massive Atomic Diversity"}, "values": {"electron_frohlich_coupling": null, "electron_polaron_binding_meV": null, "electron_polaron_mass_m_e": null, "hole_frohlich_coupling": 2.16, "hole_polaron_binding_meV": 40, "hole_polaron_mass_m_e": 1.5, "mean_longitudinal_polar_phonon_meV": 18}, "ground_state": {"method": "r²SCAN+rVV10", "program": "dft", "energy_above_hull_meV_per_atom": 15, "magnetic_order": "none"}, "notes_on_the_results": {"notes": ["ε∞ is 7.95 and ε₀ is 20.2, and 1/ε∞ − 1/ε₀, as a mean over directions, is 0.0761. The longitudinal polar modes that screen most lie between 17 and 22 meV.", "Electrons, at Γ: the conductivity mass is 0.11, and α uses ⟨√m⟩² = 0.11. Summed over the polar modes, α is 0.68, and with a mean phonon of 18 meV the length √(ħ/2mω) is 44.4 Å. The polaron is bound by 12.5 meV, and its mass is 0.12. None of these numbers for the electrons counts as a value, since in r²SCAN+rVV10 another valley at X, or a flat stretch of the band, lies within 0.05 eV of their edge, and the model leaves that out.", "Holes, at Γ: the conductivity mass is 0.88, and α uses ⟨√m⟩² = 1.1, over 3 bands. Summed over the polar modes, α is 2.16, and with a mean phonon of 18 meV the length √(ħ/2mω) is 14.0 Å. The polaron is bound by 40.4 meV, and its mass is 1.5. With the band's anisotropy, the coupling is taken to add to the polaron's mass as α = 2.58 would in a round band. The bands' mixing, which is left out, would make the polaron heavier. By direction and band, the masses run from about 0.10 to 8.9 or more, so one mass stands for them only roughly.", "With so narrow a calculated gap, ε∞ and a light band's mass can be far off, and the polarons' values with them.", "The remaining notes are on the crystal's structure and ground state.", "The crystal lies 15 meV per atom above another structure of this formula, a measured one (COD 1010292) in space group P6_3/mmc."]}, "run_times": {"this_property": ["r²SCAN+rVV10 finite-difference Γ-point phonons with their ground state (4 atoms, 6×6×6 k-mesh): 23 s on 4 vCPUs (Intel Xeon).", "r²SCAN+rVV10 finite-difference Γ-point phonons with their ground state (4 atoms, 1,024 k-points): 11 s on 16 vCPUs (Intel Xeon).", "r²SCAN DFPT permittivity and Born charges with their ground state (4 atoms, 6×6×6 k-mesh, 9×9×9 k-mesh for the density and further k-points of its own for the field's response): 26 s on 4 vCPUs (AMD EPYC).", "r²SCAN+rVV10 single point with band energies, 3 runs (4 atoms, 5×5×5 k-mesh): from 4 s (bands at 49 k-points) to 4 s (bands at 3 k-points) on 4 vCPUs (Intel Xeon), summing to 12 s.", "Together these used 7.0 vCPU-minutes."]}}